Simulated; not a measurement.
{"formula": "Sb2S3", "space_group": "C2/m", "property": "spin–orbit splittings at the band edges", "method": {"name": "r²SCAN with spin–orbit coupling", "program": "dft", "known_error": "In our tests on 11 semiconductors with no atom heavier than tellurium, r²SCAN's split-off energies were typically 5% under the measured ones (in Carrier and Wei, arXiv:cond-mat/0403409), while its gaps are usually too narrow, and its spin splittings have had only one test against measurement (Sakano et al., arXiv:1205.3005)."}, "notes": ["The bands, and so the gap, were made self-consistent with spin–orbit coupling, with no atom moved.", "The crystal has an inversion, which with time reversal keeps every level twofold, so no band's spins are split.", "Coordinates of k are in the reciprocal axes of the conventional cell.", "The remaining notes are on the crystal's structure and ground state.", "The gap in r²SCAN+rVV10 is typically 20 to 30% too narrow, by our tests."], "caution": "The crystal's structure or ground state is in some doubt; see the notes after the results.", "values": {"r²SCAN_gap_without_the_coupling_eV": 1.25, "r²SCAN_gap_with_the_coupling_eV": 1.21, "valence_top_at": "zone-boundary point k = (1, 0, 0)", "conduction_bottom_at": "zone-boundary point k = (1, 0, 0)", "valence_spin_splitting_meV": 0, "valence_spin_splitting_coefficient_α_eV_Å": 0, "conduction_spin_splitting_meV": 0, "conduction_spin_splitting_coefficient_α_eV_Å": 0}, "measured": ["Measured on Sb2S3 (orthorhombic stibnite, Pnma): band gap 1.7 eV (single crystal, optical absorption).", "Measured on Sb2S3 (stibnite, Pnma): band gap 1.72 eV.", "Measured on Sb2S3 (orthorhombic): band gap 1.7 eV (0 K, approximate)."], "structure": {"cell": {"a": 13.762, "b": 3.805, "c": 11.176, "beta": 80.95}, "sites": [["Sb", "4i", 0.1284, 0, 0.4894], ["Sb", "4i", 0.2847, 0, 0.8319], ["S", "4i", 0.1342, 0, 1.0729], ["S", "4i", 0.2925, 0, 0.3682], ["S", "4i", 0.4263, 0, 0.6556]], "relaxed_in": "r²SCAN+rVV10", "starting_structure": "a guess, made by putting other elements into a known structure and scaling its cell"}, "ground_state": {"method": "r²SCAN+rVV10", "program": "dft", "energy_above_hull_meV_per_atom": 50, "magnetic_order": "none"}, "notes_on_the_results": {"notes": ["Without the coupling, neither edge is a threefold level that lies clear of the other bands, so no split-off energy is given.", "The remaining notes are on the crystal's structure and ground state.", "The crystal's relaxation moved far from the starting structure.", "Started from a learned potential's guess instead, DFT relaxes the crystal into another form, with space group C2/m and 26.08 Å³ per atom, which is 12 meV per atom lower.", "The crystal lies 50 meV per atom above another structure of this formula, one from the Materials Project in space group Pnma."]}, "run_times": {"this_property": ["r²SCAN single point, 2 runs (10 atoms): 7 s (36 k-points) and 14 s (144 k-points) on 4 vCPUs (AMD EPYC).", "r²SCAN single point with band energies (10 atoms, 36 k-points, bands at 98 k-points): 6 s on 16 vCPUs (AMD EPYC).", "r²SCAN single point with band energies, 2 runs (10 atoms, 36 k-points): 9 s (bands at 15 k-points) and 12 s (bands at 31 k-points) on 4 vCPUs (AMD EPYC).", "r²SCAN+SOC single point with band energies (10 atoms, 36 k-points, with a search for the band edges over many further k-points): 10 s on 16 vCPUs (AMD EPYC).", "Together these used 7.1 vCPU-minutes."]}}